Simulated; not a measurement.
{"formula": "Eu2Mn5Al12", "space_group": "R-3m", "property": "orbital make-up of the electronic states", "method": {"name": "r²SCAN, with Löwdin's projections of the states", "program": "our DFT code", "known_error": "In our tests on 61 crystals, our DFT code and VASP agreed within 0.05 eV on a centre and 1 point on a share nine times in ten, but another choice of orbitals often changes a share by 10 to 60% of itself, and typically moves a centre by 0.1 eV, or by 0.3 for an early metal's d and 0.7 for a metal's p."}, "notes": ["Our DFT code projects the states on free atoms' orbitals, made orthogonal by Löwdin's method, and our own script averages over energy, so counts and shares are approximate.", "A shell's centre is the mean energy of the middle 80% of its filled states, over all its element's atoms, and its marks are the means around their 10% and 90% points. Its count includes its share of the bonds, so a formally empty shell has one too.", "Energies are from the Fermi level, and states are counted down to −12 eV, or −17 for Eu 5d and Al 3p. A shell may have gaps between its marks, so its centre is a mean and needn't be a level. Weight in a distant band can pull a mark far out, and the centre too.", "Densities of states are of both spins, and are converged to about 5%, except beside narrow peaks and in dips. Those at the Fermi level are averaged over about 0.1 eV, so beside a steep edge they take in its tail.", "The rest of the states lies in shells that aren't named, such as most elements' outer s, or in no orbital, as between the atoms. Most metals' empty p shells aren't projected on, so their neighbours' counts and shares take in part of that weight.", "The d shell of Eu is wide enough to take in part of the neighbours' states, so its weight in the filled states and at the Fermi level can be too high.", "These states are calculated without spin–orbit coupling, which would split Eu 4f.", "The remaining notes are on the crystal's structure and ground state.", "r²SCAN puts Eu's filled 4f levels too high, which narrows the gap of a compound of divalent Eu or closes it, and its volume can be 5% too small.", "r²SCAN can give a metal moments that are too large, or that the real one lacks, and can choose the wrong order."], "caution": "The crystal's structure or ground state is in some doubt; see the notes after the results.", "values": {"filled_shells": {"Eu 5d": {"electrons_per_atom": 2.1, "centre_eV": -2.75, "lower_mark_eV": -7.1, "upper_mark_eV": -0.4}, "Eu 4f": {"electrons_per_atom": 6.8, "centre_eV": -0.43, "lower_mark_eV": -0.6, "upper_mark_eV": -0.3}, "Mn 3d": {"electrons_per_atom": 5.8, "centre_eV": -2.66, "lower_mark_eV": -4.3, "upper_mark_eV": -0.7}, "Al 3p": {"electrons_per_atom": 2.3, "centre_eV": -3.65, "lower_mark_eV": -7.6, "upper_mark_eV": -0.9}}, "states_at_the_fermi_level_per_eV_per_atom": 0.46, "mean_states_per_eV_per_atom_in_ranges_from_the_fermi_level": {"−1.5 to 0 eV": 0.94, "−0.3 to 0 eV": 0.69, "0 to 0.3 eV": 0.36, "0 to 1.5 eV": 0.59}, "shares_at_the_fermi_level_percent": {"Mn 3d": 42, "Al 3p": 27, "Eu 5d": 10, "Eu 4f": 9, "the rest": 11}, "states_at_the_fermi_level_per_eV_per_atom_of_its_element": {"Eu 5d": 0.44, "Eu 4f": 0.38, "Mn 3d": 0.74, "Al 3p": 0.2}}, "structure": {"cell": {"a": 9.122, "c": 13.348}, "sites": [["Eu", "6c", 0, 0, 0.3459], ["Mn", "6c", 0, 0, 0.0989], ["Mn", "9d", 0.5, 0, 0.5], ["Al", "18f", 0.285, 0, 0], ["Al", "18h", 0.1574, 0.8426, 0.1827]], "relaxed_in": "r²SCAN", "starting_structure": "a calculated one from the Materials Project"}, "ground_state": {"method": "r²SCAN", "program": "our DFT code", "energy_above_hull_meV_per_atom": 19, "magnetic_order": "ferrimagnetic", "kind_of_order_is_decided_in_this_method": false}, "notes_on_the_results": {"notes": ["Within 1.5 eV of the Fermi level the density of states, per eV and atom and averaged over about 0.1 eV, is highest (2.77) at −0.40 eV. It stays above half of that from −0.58 to −0.28 eV. Within 1.5 eV of the Fermi level it is lowest (0.33) at +0.20 eV.", "The remaining notes are on the crystal's structure and ground state.", "The magnetic order is undecided, since the lowest states are too close to rank with confidence.", "In its magnetic order, a distortion shifts atoms by up to 0.08 Å, which is averaged out in the structure that is given."]}, "run_times": {"this_property": ["Our DFT code, r²SCAN single point with density of states (19 atoms, 6×6×6 k-mesh, 10×10×10 k-mesh for the density of states, spin-polarised): 2.5 min on 16 vCPUs (AMD EPYC)."]}}